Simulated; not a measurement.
{"formula": "C12H15Cl3NO5P", "space_group": "P2_1", "property": "band gap", "method": {"name": "HSE06, without phonons or spin–orbit coupling, but for the values that name the coupling", "program": "dft", "known_error": "In our tests on crystals of molecules or rare-gas atoms, HSE06's gap was 2 to 4.6 eV narrower than our G₀W₀'s and 3.8 narrower than one measured band gap, though 0.3 above one edge of absorption."}, "notes": ["HSE06's band edges were sought on its k-mesh, at points where the ground state's bands lie at or near their edges, and where its own levels pointed to a narrower gap. So a place that symmetry doesn't fix is usually taken from those bands, and is only rough.", "Coordinates of k are in the reciprocal axes of the conventional cell."], "structure": {"cell": {"a": 5.605, "b": 15.141, "c": 8.714, "beta": 95.34}, "sites": [["C", "2a", 0.0217, -0.0004, 0.0514], ["C", "2a", 0.0267, 0.4484, 0.1003], ["C", "2a", 0.1228, 0.5, 0.2454], ["C", "2a", 0.1199, 0.8514, 0.448], ["C", "2a", 0.1873, 0.6026, 0.6939], ["C", "2a", 0.2463, 0.3781, 0.902], ["C", "2a", 0.2495, 0.3896, 0.0738], ["C", "2a", 0.2638, 0.5053, 0.7343], ["C", "2a", 0.2636, 0.3184, 0.1946], ["C", "2a", 0.3359, 0.36, 0.3258], ["C", "2a", 0.3473, 0.161, 0.7937], ["C", "2a", 0.3729, 0.4556, 0.2828], ["H", "2a", 0.0079, 0.4955, 0.3393], ["H", "2a", -0.0009, 0.5704, 0.9638], ["H", "2a", 0.1286, 0.9081, 0.881], ["H", "2a", 0.0382, 0.9159, 0.4609], ["H", "2a", 0.1484, 0.5697, 0.2196], ["H", "2a", 0.1521, 0.8196, 0.56], ["H", "2a", 0.2017, 0.9857, 0.1049], ["H", "2a", 0.2017, 0.2514, 0.1775], ["H", "2a", 0.2862, 0.8585, 0.3938], ["H", "2a", 0.2787, 0.1466, 0.6751], ["H", "2a", 0.3471, 0.3344, 0.4421], ["H", "2a", 0.3949, 0.1001, 0.8555], ["H", "2a", 0.4246, 0.3661, 0.865], ["H", "2a", 0.5033, 0.4935, 0.3558], ["H", "2a", 0.5025, 0.2048, 0.7978], ["P", "2a", 0.0385, 0.2922, 0.8256], ["O", "2a", 0.0468, 0.2958, 0.645], ["O", "2a", 0.1585, 0.201, 0.8729], ["O", "2a", 0.2007, 0.8014, 0.1192], ["O", "2a", 0.414, 0.47, 0.6617], ["O", "2a", 0.4436, 0.4473, 0.1285], ["N", "2a", 0.156, 0.4652, 0.8469], ["Cl", "2a", 0.128, 0.1067, 0.3568], ["Cl", "2a", 0.2725, 0.6745, 0.8509], ["Cl", "2a", 0.3298, 0.6391, 0.5319]], "relaxed_in": "r²SCAN+rVV10", "starting_structure": "a measured one from the Crystallography Open Database"}, "values": {"band_gap_eV": 5.21, "gap_type": "indirect, but nearly direct", "valence_top_at": "zone-boundary point k = (0.5, 0, −0.5)", "conduction_bottom_at": "near k = (0.31, 0, 0.3)", "least_direct_gap_eV": 5.23, "least_direct_gap_at": "zone-boundary point k = (0.5, 0, −0.5)", "band_gap_with_spin_orbit_eV": 5.2}, "ground_state": {"method": "r²SCAN+rVV10", "program": "dft", "energy_above_hull_meV_per_atom": 316, "band_gap_eV": 4.12, "magnetic_order": "none"}, "notes_on_the_results": {"notes": ["At their nearest, the two edges' k-points lie 0.27 Å⁻¹ apart.", "The gap with spin–orbit coupling is HSE06's, less the 0.01 eV that the coupling takes from the gap in r²SCAN on this structure.", "The remaining notes are on the crystal's structure and ground state.", "Its volume ends 8% smaller than in the measured structure from which it began. The calculation leaves out thermal and zero-point expansion."]}, "run_times": {"this_property": ["HSE06 single point with band energies (74 atoms, 8 k-points, bands at 5 k-points): 67 s on 32 vCPUs (Intel Xeon).", "r²SCAN single point, 2 runs (74 atoms): 20 s (12 k-points) and 28 s (56 k-points) on 16 vCPUs.", "r²SCAN single point with band energies, 2 runs (74 atoms, 12 k-points): 44 s (bands at 26 k-points) and 85 s (bands at 47 k-points) on 16 vCPUs (Intel Xeon).", "r²SCAN+SOC single point with band energies (74 atoms, 12 k-points, with a search for the band edges over many further k-points): 5.6 min on 16 vCPUs (Intel Xeon).", "Together these used 2.9 vCPU-hours.", "Of these, the runs added for a study of the band edges with spin–orbit coupling (methods run: r²SCAN, r²SCAN+SOC) used 2.3 vCPU-hours.", "A calculation may also rest on runs that weren't added for it."]}}